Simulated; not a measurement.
{"formula": "Na2ZnSn2S6", "space_group": "Fdd2", "property": "relaxed structure and ground state", "method": {"name": "revPBE+D3", "program": "dft", "in_general": "The crystal is relaxed with density functional theory in a plane-wave PAW code, using revPBE+D3, with spin. That is revPBE, a GGA functional, with the D3(BJ) correction for dispersion forces. DFT starts from a learned potential's guess (PET-MAD or PET-OMat) where that lies near the starting structure, and from the starting structure too where the guess goes far. A few collinear magnetic orders are tried wherever a moment survives, and the relaxation keeps the starting symmetry unless such an order lowers it. All this is at 0 K, for perfectly ordered crystals, without zero-point energy, spin–orbit coupling or a Hubbard U."}, "structure": {"cell": {"a": 12.914, "b": 23.168, "c": 7.153}, "sites": [["Na", "16b", 0.0821, 0.203, 0], ["Zn", "8a", 0, 0, 0.227], ["Sn", "16b", 0.1225, 0.1106, 0.5075], ["S", "16b", 0.0319, 0.4189, 0.5428], ["S", "16b", 0.0549, 0.3611, 0.0755], ["S", "16b", 0.1031, 0.2626, 0.6657]], "relaxed_in": "revPBE+D3", "starting_structure": "a measured one from the Crystallography Open Database", "before_relaxation": {"space_group": "Fdd2", "cell": {"a": 12.951, "b": 23.58, "c": 7.285}, "sites": [["Na", "16b", 0.0803, 0.2028, 0], ["Zn", "8a", 0, 0, 0.2381], ["Sn", "16b", 0.1234, 0.1115, 0.511], ["S", "16b", 0.0374, 0.4209, 0.5546], ["S", "16b", 0.0545, 0.364, 0.0696], ["S", "16b", 0.1035, 0.266, 0.6728]]}}, "values": {"volume_Å3_per_atom": 24.32, "density_g_per_cm3": 3.36, "formation_energy_eV_per_atom": -0.743, "band_gap_eV": 1.83, "least_direct_gap_eV": 1.83, "magnetic_order": "none"}, "measured": ["Measured at an unlisted temperature: a = 12.951 Å, b = 23.580 Å and c = 7.285 Å (Yohannan and Vidyasagar, Journal of Solid State Chemistry, 2016; COD 1561496). The relaxed volume is 3.8% smaller. In the measured cell, the relaxed fractional coordinates put every atom within 0.11 Å of its measured place."], "notes_on_the_results": {"notes": ["Relaxed Na₂ZnSn₂S₆: space group Fdd2, 22 atoms in the primitive cell, 24.32 Å³ per atom, 3.36 g/cm³", "Neighbours: Na has 5 S at 2.77 to 3.20 Å [2 more S at 3.72 to 3.81 Å]. Zn has 4 S (2 at 2.33 and 2 at 2.35 Å) [ZnS₄ tetrahedron]. Sn has 4 S at 2.38 to 2.46 Å [SnS₄ tetrahedron, angles 100 to 118°]. S1 has 1 Zn at 2.33 Å, 1 Sn at 2.39 Å (Zn–S–Sn 101°) and 2 Na at 2.84 and 3.20 Å. S2 has 2 Sn at 2.43 and 2.46 Å (100° apart) and 1 Na at 2.87 Å. S3 has 1 Zn at 2.35 Å, 1 Sn at 2.38 Å (Zn–S–Sn 100°) and 2 Na at 2.77 and 2.79 Å. The shortest Na–Sn distance is 3.59 Å, Zn–Sn 3.62 Å and Sn–Sn 3.75 Å.", "Formation energy: −0.743 eV per atom, from bcc Na (space group Im-3m), hcp Zn (space group P6_3/mmc), white Sn (space group I4_1/amd; revPBE+D3 puts this form 96 meV per atom lower than grey Sn) and orthorhombic S₈ (space group Fddd).", "Magnetism: no moments survive from a start with parallel spins.", "Band gap (revPBE+D3): 1.83 eV, direct, at Γ."]}, "run_times": {"this_calculation": ["revPBE+D3 single point, 2 runs (22 atoms): 19 s (81 k-points) and 25 s (20 k-points, spin-polarised) on 4 vCPUs (AMD EPYC).", "revPBE+D3 relaxation (22 atoms, 20 k-points, 7 steps): 24 s on 4 vCPUs (AMD EPYC).", "revPBE+D3 single point with band energies, 2 runs (22 atoms, 20 k-points): 12 s (bands at 4 k-points) and 21 s (bands at 27 k-points) on 4 vCPUs (AMD EPYC).", "s-dftd3, D3 dispersion energies at several volumes (22 atoms): 1 s on 4 vCPUs (AMD EPYC).", "Together these used 6.8 vCPU-minutes."]}}